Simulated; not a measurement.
{"formula": "Zr5Co2", "space_group": "C2/c", "property": "magnetic ground state among collinear orders", "method": {"name": "r²SCAN", "program": "dft", "known_error": "On metals of V to Ni other than oxides and halides in our tests, it told rightly whether a magnet has a net moment or is an antiferromagnet in 82 of 96, made strong magnets' net moments 14% too large on average, and gave moments to 13 of 22 that have no magnetic order. Its competing phases and elements may have used any of our builds. Put on one zero, their energies agreed within 0.13 meV per atom in nine of ten, but about one magnetic run in fifty ended in another state."}, "notes": ["r²SCAN puts the magnetic metals Cr, Fe and Co too low in energy beside many of their compounds, so one that has been made can seem unstable, most of all where that element is among its competing phases."], "structure": {"cell": {"a": 15.144, "b": 5.86, "c": 6.254, "beta": 95.36}, "sites": [["Zr", "4e", 0, 0.0673, 0.25], ["Zr", "8f", 0.0949, 0.3945, 0.9232], ["Zr", "8f", 0.217, 0.0686, 0.3094], ["Co", "8f", 0.1091, 0.1995, 0.5703]], "relaxed_in": "r²SCAN", "starting_structure": "a calculated one from the Alexandria database"}, "values": {"magnetic_order": "none", "kind_of_order_is_decided_in_this_method": true, "net_moment_μB_per_formula_unit": 0.0}, "ground_state": {"method": "r²SCAN", "program": "dft", "energy_above_hull_meV_per_atom": 54}, "notes_on_the_results": {"notes": ["No lower state came from starting with parallel or opposed spins."]}}